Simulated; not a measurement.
{"formula": "TiGeO4", "space_group": "Cmmm", "property": "point defect", "of": {"defect": "Ge on Ti's site"}, "method": {"name": "HSE06 supercell at one k-point, with the atoms held where r²SCAN left them after a search in PBEsol, and corrected for its size", "program": "VASP 6.6.1, with our DFT code for the band gap and the permittivities, and pydefect 0.10.1 for the correction", "known_error": "This sort of defect wasn't checked systematically, but donors' levels deeper than 0.1 eV were 0.3 eV from measured ones on average, and anion vacancies' 0.5 eV; it binds localised holes less deeply than our study in r²SCAN, by up to 2 eV in the widest gaps."}, "notes": ["Charges from +2 to −2 were calculated, in a supercell of 78 atoms whose images lie 9.5 Å apart. There, at one mean-value k-point, away from Γ, VASP relaxed 15 defect structures with PBEsol, and then, with r²SCAN, the best at each charge that the defect held. A relaxation stops, often at its first step in the second functional, once it is predicted to gain under 4 meV more in the first or 8 meV in the second, and that gain is counted. One that runs out of steps may have up to 50 meV left. The size correction (after Kumagai and Oba) uses a static permittivity of 23 to 109 by axis.", "An electron that might trap itself beside it wasn't sought. Only the nearest neighbours are listed, so longer bonds may be left out.", "In such a compound of Ti, HSE06's gap may be too wide as well as too narrow, and the levels' depths err with it.", "The remaining notes are on the crystal's structure and ground state.", "The gap in r²SCAN is typically 20 to 30% too narrow, by our tests."], "structure": {"cell": {"a": 6.384, "b": 6.42, "c": 2.894}, "sites": [["Ti", "2a", 0, 0, 0], ["Ge", "2c", 0.5, 0, 0.5], ["O", "4h", 0.2002, 0, 0.5], ["O", "4i", 0, 0.3098, 0]], "relaxed_in": "r²SCAN", "starting_structure": "a calculated one, made by putting other elements into a structure from the Materials Project or the Crystallography Open Database and relaxing it with the learned potential PET-OMat"}, "values": {"host_band_gap_eV": 2.9, "stable_charges": [0], "transition_levels": []}, "ground_state": {"method": "r²SCAN", "program": "our DFT code", "energy_above_hull_meV_per_atom": 15, "magnetic_order": "none"}, "notes_on_the_results": {"notes": ["VASP then ran HSE06 on two of the defect's structures and on the perfect cell, with the atoms held. Those are the states that were stable in r²SCAN or might become so, and the hybrid hasn't tested any other charge. The valence-band top is the perfect cell's highest level, moved by r²SCAN's step from its k-point to the true top, and the gap of 2.9 eV is HSE06's by our DFT code.", "The defect is neutral at every Fermi level, with no level found in the gap. No positive state was found to be stable in the gap (though the crossing (+1/0) lies only 0.09 eV inside the valence band). No negative state was found to be stable in the gap.", "Counting from the valence-band top, the study from r²SCAN's energies, in the same gap, has (+1/0) at 0.13 eV. That study's energy at a charge of +1 isn't plain r²SCAN's, whose self-interaction tends to spread a carrier. The trapped hole's energy is taken from its orbital, as calculated in the same structure without that carrier.", "At a charge of 0, it has 6 O at 1.88 to 1.94 Å, where Ti had 6 O at 1.93 to 1.99 Å."]}, "run_times": {"this_property": ["Our DFT code, r²SCAN single point (6 atoms, 144 k-points): 5 s on 4 vCPUs (Intel Xeon 6975P-C).", "Our DFT code, HSE06 single point with band energies (6 atoms, 200 k-points, bands at 1 k-point): 20 s on 16 vCPUs (Intel Xeon).", "Our DFT code, r²SCAN single point with band energies (6 atoms, 432 k-points, bands at 4 k-points): 5 s on 4 vCPUs (AMD EPYC 9R45).", "Our DFT code, r²SCAN DFPT Γ-point phonons, permittivity and Born charges with their ground state (6 atoms, 252 k-points, further k-points of its own for the field's response): 43 s on 4 vCPUs (Intel Xeon 6975P-C).", "Our DFT code, r²SCAN DFPT Γ-point phonons with their ground state (6 atoms, 1,000 k-points): 91 s on 4 vCPUs (Intel Xeon Platinum 8488C).", "pydefect, finite-size charge corrections, 18 runs: 2 to 9 s each on 4 vCPUs, summing to 58 s.", "Its runs, timed or not, include those on the perfect crystal, and the semilocal search for the defect's structures."]}}